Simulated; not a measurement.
{"material": "Au₃Cu on InAs(110)", "family": "metallic compounds on III–V and II–VI semiconductors", "design": {"semiconductor": "InAs", "face": "(110)", "contact": "Au3Cu"}, "name": "Au₃Cu on InAs(110)", "semiconductor": "InAs", "semiconductor_face": "(110)", "contact": "Au3Cu", "contact_structure": "relaxed from COD 1510492", "contact_space_group": "Pm-3m", "spin": "none, so any magnetic order is left out", "terminating_element": null, "segregated_element": null, "method": "Periodic cells of alternating semiconductor and contact, each with two interfaces and its own orientation of the contact, which takes the strain. The learned potential PET-MAD chose each cell's endings and arrangement. Our DFT code then relaxed all but the semiconductor's middle in r²SCAN (PAW, 480 eV). A barrier joins r²SCAN's Fermi level to the bulk's HSE06 band edges through the electrostatic potential in that middle, with spin–orbit coupling in the valence edge. It and the interface energy are means of the cell's two interfaces. The interface energy is against the bulk semiconductor and the strained contact, whose strain energy is the learned potential's, at the chemical potentials given, which are in the middle of any range that is left free, and against the pure element for any added atoms. That with no reservoir has each cell at the potentials that favour it least, of those that the two crystals allow. A relaxation has settled once its forces are under 0.12 eV/Å and the next step promises under 0.03 eV, or once they are under 0.35 eV/Å and two steps have gained under 0.03 eV.", "check_against_measurements": {"summary": "This method failed its comparison with measurements on such contacts. Against 47 published barriers of cleanly laid contacts on III–V crystals, nearly all pure metals and two on an antimony-covered face, it was 0.30 eV off (root mean square), and 0.19 eV too low on average. The difference between two contacts on one crystal was 0.22 eV off, which is worse than the 0.17 eV of predicting none, though the difference between two semiconductors under one metal did beat that. These compounds, the ordered alloys and interface energies are unchecked. So these values are this method's, and aren't known to be a real contact's.", "properties": {}}, "notes": ["arsenic's chemical potential is against its layers as r²SCAN relaxed them, which lie much further apart than in grey arsenic", "every interface is clean and at 0 K; the search lets the outer 3 to 4 Å of each crystal mix, which for a reactive metal can take up most or all of the contact, as that may be only 11 Å thick", "the search is short and can miss the lowest arrangement, and the barriers have no image lowering or band bending", "the k-mesh is shifted to leave out the zone's centre, so states at a band's very edge aren't sampled; a negative barrier means that the Fermi level lies in the band, and its size is rough", "VASP supplied the band edges' small steps from the k-mesh to the true extrema, and the spin–orbit shift"], "caution": "Some of these results are doubtful; see the notes after them.", "electron_barrier_eV": -0.29, "hole_barrier_eV": 0.53, "hse06_band_gap_eV": 0.25, "interface_energy_J_per_m2": 0.5, "interface_energy_with_no_reservoir_J_per_m2": 0.63, "values_are": "means over the cells", "cells_without_a_result": 0, "barrier_standard_error_eV": 0.1, "barrier_standard_error_is": "from the 0.14 eV by which such a contact's cells usually scatter", "chemical_potentials_against_the_elements_eV": {"In": -0.39, "As": -0.39, "Au": -0.01, "Cu": -0.05}, "cells": [{"contact_face": "(210)", "contact_strains_percent": [1.5, -3.7], "area_angstrom2": 105.5, "formula": "As46Au66Cu21In49", "electron_barrier_eV": -0.25, "hole_barrier_eV": 0.5, "interface_energy_J_per_m2": 0.68, "k_mesh": [4, 2, 1], "largest_force_eV_per_angstrom": 0.097, "relaxation_settled": true, "thickest_mixed_layer_angstrom": 1.8, "contact_atoms": 87, "contact_atoms_over_3.6_angstrom_from_the_semiconductors": 56, "structure_from_the_learned_potential": {"lattice_angstrom": [[8.638, 0.0, 0.0], [0.0, 12.216, 0.0], [-2.908, 1.636, 38.975]], "species": ["Cu", "Cu", "Au", "Cu", "Au", "Au", "Au", "Au", "Au", "Au", "Au", "Au", "Cu", "Cu", "Cu", "Au", "Au", "Au", "In", "In", "Au", "In", "Au", "In", "As", "As", "In", "As", "Au", "Au", "As", "In", "As", "As", "In", "In", "In", "As", "As", "In", "In", "As", "As", "In", "In", "As", "In", "As", "In", "As", "In", "As", "In", "As", "In", "As", "In", "As", "In", "As", "In", "As", "In", "As", "In", "As", "In", "As", "In", "As", "In", "As", "In", "As", "In", "As", "In", "As", "In", "As", "In", "As", "In", "As", "In", "As", "In", "As", "In", "As", "In", "As", "In", "As", "In", "As", "In", "As", "In", "As", "In", "As", "In", "In", "As", "As", "As", "In", "As", "In", "In", "In", "As", "As", "In", "In", "As", "Au", "Au", "Au", "Au", "Au", "Cu", "Au", "Cu", "Au", "Au", "Cu", "Au", "Au", "Au", "Au", "Au", "Au", "Au", "Au", "Cu", "Cu", "Au", "Cu", "Au", "Au", "Au", "Au", "Au", "Au", "Cu", "Cu", "Cu", "Au", "Au", "Au", "Au", "Au", "Au", "Au", "Au", "Au", "Cu", "Cu", "Cu", "Au", "Au", "Au", "Au", "Au", "Au", "Au", "Au", "Au", "Cu", "Cu", "Cu", "Au", "Au", "Au", "Au", "Au", "Au", "Au", "Au", "Au"], "cartesian_positions_angstrom": [[6.222, 8.9, -15.841], [6.245, 4.8, -15.873], [1.895, 2.74, -15.9], [6.213, 0.722, -15.707], [1.899, 6.869, -15.83], [1.89, 10.969, -15.666], [0.239, 4.797, -14.933], [0.2, 8.884, -14.922], [4.54, 6.852, -14.934], [0.179, 0.754, -14.788], [4.511, 2.809, -14.828], [4.447, 11.013, -14.581], [2.896, 4.869, -14.308], [2.774, 8.873, -14.192], [2.787, 0.866, -14.088], [7.17, 6.773, -14.028], [7.12, 10.92, -13.924], [7.121, 2.81, -13.913], [5.336, 8.829, -13.036], [5.314, 4.809, -13.037], [1.472, 3.095, -13.056], [0.955, 5.72, -12.336], [8.04, 8.854, -12.16], [4.574, 12.128, -12.031], [2.198, 8.044, -12.058], [6.602, 1.585, -11.804], [8.496, 11.917, -11.745], [2.144, 1.078, -11.743], [4.434, 6.894, -11.297], [7.137, 6.285, -11.192], [4.305, 4.689, -9.88], [2.177, 3.069, -9.856], [4.433, 10.668, -9.781], [8.626, 4.682, -9.756], [6.456, 8.909, -9.75], [2.224, 9.221, -9.657], [6.464, 3.132, -9.653], [8.589, 10.546, -9.524], [2.172, 1.567, -7.626], [4.327, 12.204, -7.588], [4.3, 6.046, -7.571], [2.198, 7.632, -7.561], [6.464, 1.548, -7.551], [0.04, 6.128, -7.525], [8.636, 0.058, -7.507], [6.463, 7.55, -7.509], [2.16, 3.054, -5.399], [0.0, 10.689, -5.399], [2.16, 9.162, -5.399], [0.0, 4.581, -5.399], [6.478, 3.054, -5.399], [4.319, 10.689, -5.399], [6.478, 9.162, -5.399], [4.319, 4.581, -5.399], [4.319, 6.108, -3.239], [2.16, 1.527, -3.239], [4.319, 12.216, -3.239], [2.16, 7.635, -3.239], [0.0, 6.108, -3.239], [6.478, 1.527, -3.239], [0.0, 12.216, -3.239], [6.478, 7.635, -3.239], [6.478, 9.162, -1.08], [4.319, 4.581, -1.08], [6.478, 3.054, -1.08], [4.319, 10.689, -1.08], [2.16, 9.162, -1.08], [0.0, 4.581, -1.08], [2.16, 3.054, -1.08], [0.0, 10.689, -1.08], [0.0, 0.0, 1.08], [6.478, 7.635, 1.08], [0.0, 6.108, 1.08], [6.478, 1.527, 1.08], [4.319, 0.0, 1.08], [2.16, 7.635, 1.08], [4.319, 6.108, 1.08], [2.16, 1.527, 1.08], [2.16, 3.054, 3.239], [0.0, 10.689, 3.239], [2.16, 9.162, 3.239], [0.0, 4.581, 3.239], [6.478, 3.054, 3.239], [4.319, 10.689, 3.239], [6.478, 9.162, 3.239], [4.319, 4.581, 3.239], [4.319, 6.108, 5.399], [2.16, 1.527, 5.399], [4.319, 0.0, 5.399], [2.16, 7.635, 5.399], [0.0, 6.108, 5.399], [6.478, 1.527, 5.399], [0.0, 0.0, 5.399], [6.478, 7.635, 5.399], [6.535, 9.209, 7.488], [4.328, 10.651, 7.503], [2.1, 9.236, 7.505], [8.626, 4.533, 7.522], [2.157, 3.047, 7.532], [4.33, 4.568, 7.595], [6.476, 3.01, 7.588], [8.624, 10.799, 7.686], [4.308, 0.065, 9.541], [8.596, 6.15, 9.573], [2.135, 7.626, 9.612], [6.477, 7.676, 9.636], [2.096, 1.459, 9.671], [4.313, 6.13, 9.729], [6.497, 1.511, 9.822], [8.619, 12.059, 10.114], [6.72, 9.475, 11.534], [2.387, 3.178, 11.596], [4.271, 10.657, 11.723], [8.559, 4.488, 11.726], [2.013, 8.774, 11.951], [6.033, 2.91, 12.052], [4.228, 4.962, 12.103], [0.257, 10.768, 12.56], [4.588, 0.533, 13.09], [0.604, 6.514, 13.116], [4.578, 8.395, 13.178], [0.466, 2.284, 13.302], [3.179, 6.286, 13.928], [7.312, 0.33, 13.963], [3.1, 10.598, 13.956], [7.401, 8.53, 14.016], [7.38, 4.51, 14.07], [2.986, 2.317, 14.208], [1.358, 0.154, 14.714], [1.433, 8.592, 14.714], [5.644, 2.416, 14.842], [5.674, 6.477, 14.922], [1.435, 4.418, 14.908], [5.682, 10.551, 14.994], [4.005, 4.414, 15.81], [3.944, 0.364, 15.88], [8.285, 10.542, 15.774], [8.3, 6.508, 15.798], [3.974, 8.494, 15.895], [8.272, 2.368, 15.893], [6.566, 0.374, 16.777], [6.587, 4.413, 16.727], [6.592, 8.518, 16.775], [2.251, 2.381, 16.804], [2.265, 6.461, 16.682], [2.242, 10.529, 16.68], [4.882, 2.396, 17.673], [4.872, 6.452, 17.68], [4.867, 10.553, 17.7], [0.568, 0.344, 17.619], [0.564, 4.445, 17.652], [0.572, 8.494, 17.562], [3.167, 0.334, 18.619], [3.174, 4.431, 18.599], [3.158, 8.516, 18.569], [7.508, 2.38, 18.575], [7.491, 6.467, 18.563], [7.524, 10.553, 18.594], [1.49, 2.371, 19.528], [1.476, 6.469, 19.437], [1.484, 10.561, 19.499], [5.818, 0.357, 19.545], [5.799, 4.417, 19.503], [5.791, 8.51, 19.498], [8.449, 0.386, 20.439], [8.435, 4.38, 20.372], [8.43, 8.537, 20.348], [4.099, 2.381, 20.426], [4.082, 6.452, 20.39], [4.111, 10.552, 20.432], [6.731, 2.382, 21.348], [6.699, 6.446, 21.28], [6.716, 10.563, 21.368], [2.42, 0.352, 21.436], [2.393, 4.4, 21.358], [2.394, 8.528, 21.288], [5.033, 0.396, 22.298], [4.98, 4.395, 22.295], [5.016, 8.461, 22.224], [0.747, 2.36, 22.331], [0.677, 6.472, 22.098], [0.684, 10.584, 22.26]]}, "structure_relaxed_in_r2scan": {"lattice_angstrom": [[8.638, 0.0, 0.0], [0.0, 12.216, 0.0], [-2.88, 1.629, 38.989]], "species": ["Cu", "Cu", "Au", "Cu", "Au", "Au", "Au", "Au", "Au", "Au", "Au", "Au", "Cu", "Cu", "Cu", "Au", "Au", "Au", "In", "In", "Au", "In", "Au", "In", "As", "As", "In", "As", "Au", "Au", "As", "In", "As", "As", "In", "In", "In", "As", "As", "In", "In", "As", "As", "In", "In", "As", "In", "As", "In", "As", "In", "As", "In", "As", "In", "As", "In", "As", "In", "As", "In", "As", "In", "As", "In", "As", "In", "As", "In", "As", "In", "As", "In", "As", "In", "As", "In", "As", "In", "As", "In", "As", "In", "As", "In", "As", "In", "As", "In", "As", "In", "As", "In", "As", "In", "As", "In", "As", "In", "As", "In", "As", "In", "In", "As", "As", "As", "In", "As", "In", "In", "In", "As", "As", "In", "In", "As", "Au", "Au", "Au", "Au", "Au", "Cu", "Au", "Cu", "Au", "Au", "Cu", "Au", "Au", "Au", "Au", "Au", "Au", "Au", "Au", "Cu", "Cu", "Au", "Cu", "Au", "Au", "Au", "Au", "Au", "Au", "Cu", "Cu", "Cu", "Au", "Au", "Au", "Au", "Au", "Au", "Au", "Au", "Au", "Cu", "Cu", "Cu", "Au", "Au", "Au", "Au", "Au", "Au", "Au", "Au", "Au", "Cu", "Cu", "Cu", "Au", "Au", "Au", "Au", "Au", "Au", "Au", "Au", "Au"], "cartesian_positions_angstrom": [[6.191, 8.9, -15.869], [6.245, 4.798, -15.885], [1.878, 2.721, -15.93], [6.202, 0.704, -15.716], [1.885, 6.856, -15.864], [1.877, 10.958, -15.665], [0.216, 4.762, -14.973], [0.187, 8.869, -14.974], [4.529, 6.864, -14.937], [0.166, 0.774, -14.81], [4.49, 2.8, -14.849], [4.434, 10.991, -14.59], [2.878, 4.872, -14.351], [2.753, 8.877, -14.186], [2.769, 0.843, -14.083], [7.193, 6.784, -14.034], [7.124, 10.928, -13.981], [7.099, 2.816, -13.915], [5.361, 8.827, -13.053], [5.32, 4.838, -13.047], [1.533, 3.091, -13.063], [0.976, 5.724, -12.44], [8.093, 8.958, -12.223], [4.592, 12.124, -12.066], [2.314, 7.962, -12.046], [6.626, 1.574, -11.786], [8.522, 11.904, -11.812], [2.16, 1.079, -11.698], [4.565, 6.931, -11.22], [7.279, 6.414, -11.21], [4.31, 4.703, -9.882], [2.141, 3.112, -9.885], [4.426, 10.673, -9.786], [8.574, 4.706, -9.747], [6.418, 8.856, -9.782], [2.197, 9.222, -9.694], [6.459, 3.113, -9.64], [8.548, 10.53, -9.548], [2.161, 1.589, -7.632], [4.303, 12.202, -7.604], [4.299, 6.055, -7.575], [2.191, 7.642, -7.562], [6.452, 1.531, -7.537], [0.027, 6.133, -7.529], [8.638, 0.046, -7.534], [6.456, 7.568, -7.484], [2.16, 3.054, -5.399], [0.0, 10.689, -5.399], [2.16, 9.162, -5.399], [0.0, 4.581, -5.399], [6.478, 3.054, -5.399], [4.319, 10.689, -5.399], [6.478, 9.162, -5.399], [4.319, 4.581, -5.399], [4.319, 6.108, -3.239], [2.16, 1.527, -3.239], [4.319, 12.216, -3.239], [2.16, 7.635, -3.239], [0.0, 6.108, -3.239], [6.478, 1.527, -3.239], [0.0, 12.216, -3.239], [6.478, 7.635, -3.239], [6.478, 9.162, -1.08], [4.319, 4.581, -1.08], [6.478, 3.054, -1.08], [4.319, 10.689, -1.08], [2.16, 9.162, -1.08], [0.0, 4.581, -1.08], [2.16, 3.054, -1.08], [0.0, 10.689, -1.08], [0.0, 0.0, 1.08], [6.478, 7.635, 1.08], [0.0, 6.108, 1.08], [6.478, 1.527, 1.08], [4.319, 0.0, 1.08], [2.16, 7.635, 1.08], [4.319, 6.108, 1.08], [2.16, 1.527, 1.08], [2.16, 3.054, 3.239], [0.0, 10.689, 3.239], [2.16, 9.162, 3.239], [0.0, 4.581, 3.239], [6.478, 3.054, 3.239], [4.319, 10.689, 3.239], [6.478, 9.162, 3.239], [4.319, 4.581, 3.239], [4.319, 6.108, 5.399], [2.16, 1.527, 5.399], [4.319, 0.0, 5.399], [2.16, 7.635, 5.399], [0.0, 6.108, 5.399], [6.478, 1.527, 5.399], [0.0, 0.0, 5.399], [6.478, 7.635, 5.399], [6.541, 9.211, 7.498], [4.329, 10.661, 7.5], [2.097, 9.244, 7.513], [8.629, 4.556, 7.523], [2.156, 3.056, 7.541], [4.334, 4.575, 7.579], [6.485, 3.014, 7.598], [8.622, 10.814, 7.673], [4.316, 0.092, 9.543], [8.604, 6.17, 9.6], [2.145, 7.65, 9.616], [6.475, 7.693, 9.641], [2.093, 1.472, 9.658], [4.309, 6.133, 9.733], [6.504, 1.548, 9.818], [8.62, 12.072, 10.133], [6.681, 9.468, 11.584], [2.34, 3.146, 11.648], [4.263, 10.687, 11.681], [8.523, 4.485, 11.714], [2.016, 8.803, 11.975], [5.996, 2.91, 12.084], [4.188, 4.931, 12.069], [0.222, 10.798, 12.551], [4.605, 0.537, 13.111], [0.59, 6.497, 13.14], [4.581, 8.364, 13.218], [0.44, 2.271, 13.372], [3.199, 6.251, 13.93], [7.316, 0.31, 14.036], [3.151, 10.573, 13.946], [7.402, 8.525, 14.038], [7.368, 4.49, 14.102], [2.985, 2.3, 14.243], [1.388, 0.109, 14.694], [1.452, 8.573, 14.723], [5.65, 2.395, 14.887], [5.686, 6.47, 14.959], [1.422, 4.415, 14.926], [5.682, 10.549, 15.035], [3.999, 4.407, 15.814], [3.944, 0.36, 15.918], [8.295, 10.528, 15.797], [8.304, 6.512, 15.811], [3.984, 8.488, 15.93], [8.256, 2.359, 15.933], [6.561, 0.366, 16.815], [6.575, 4.423, 16.756], [6.604, 8.517, 16.788], [2.234, 2.377, 16.825], [2.256, 6.459, 16.679], [2.242, 10.528, 16.682], [4.883, 2.398, 17.677], [4.866, 6.453, 17.68], [4.874, 10.54, 17.704], [0.573, 0.332, 17.64], [0.567, 4.444, 17.662], [0.578, 8.494, 17.563], [3.163, 0.328, 18.637], [3.183, 4.431, 18.59], [3.156, 8.514, 18.579], [7.512, 2.386, 18.586], [7.501, 6.468, 18.572], [7.527, 10.558, 18.615], [1.496, 2.367, 19.556], [1.484, 6.468, 19.433], [1.486, 10.556, 19.508], [5.819, 0.355, 19.558], [5.8, 4.42, 19.508], [5.792, 8.501, 19.491], [8.454, 0.4, 20.451], [8.437, 4.386, 20.373], [8.433, 8.535, 20.338], [4.1, 2.377, 20.422], [4.074, 6.444, 20.394], [4.113, 10.546, 20.428], [6.739, 2.369, 21.346], [6.714, 6.445, 21.29], [6.725, 10.557, 21.368], [2.432, 0.343, 21.452], [2.399, 4.38, 21.357], [2.399, 8.531, 21.293], [5.058, 0.391, 22.286], [4.989, 4.375, 22.286], [5.027, 8.459, 22.213], [0.761, 2.338, 22.35], [0.714, 6.466, 22.092], [0.681, 10.572, 22.257]]}}, {"contact_face": "(110)", "contact_strains_percent": [-6.7, -6.7], "area_angstrom2": 79.1, "formula": "As33Au55Cu16In37", "electron_barrier_eV": -0.32, "hole_barrier_eV": 0.57, "interface_energy_J_per_m2": 0.33, "rough_electron_barriers_at_the_semiconductors_upper_and_lower_faces_from_the_field_in_its_middle_eV": [-0.39, -0.24], "k_mesh": [4, 4, 1], "largest_force_eV_per_angstrom": 0.049, "relaxation_settled": true, "thickest_mixed_layer_angstrom": 1.3, "contact_atoms": 71, "contact_atoms_over_3.6_angstrom_from_the_semiconductors": 46, "structure_from_the_learned_potential": {"lattice_angstrom": [[4.319, 6.108, 0.0], [-8.638, 6.108, 0.0], [-1.441, 0.718, 39.951]], "species": ["Au", "Au", "Au", "Au", "Au", "Au", "Au", "Au", "Cu", "Cu", "Au", "Au", "Cu", "Au", "Cu", "Au", "Au", "Au", "In", "Au", "Au", "Au", "Au", "Au", "In", "In", "Au", "In", "As", "In", "As", "In", "As", "As", "In", "As", "As", "In", "In", "In", "As", "In", "As", "In", "As", "In", "As", "In", "As", "In", "As", "In", "As", "In", "As", "In", "As", "In", "As", "In", "As", "In", "As", "In", "As", "In", "As", "In", "As", "In", "As", "In", "As", "In", "As", "As", "In", "In", "As", "As", "In", "In", "As", "In", "As", "In", "As", "In", "As", "As", "In", "As", "In", "In", "Au", "Au", "Au", "Au", "Au", "Au", "Au", "Au", "Au", "Cu", "Au", "Cu", "Au", "Cu", "Cu", "Au", "Au", "Au", "Au", "Au", "Au", "Au", "Au", "Au", "Au", "Au", "Au", "Cu", "Cu", "Cu", "Cu", "Au", "Au", "Au", "Au", "Au", "Au", "Au", "Au", "Au", "Au", "Au", "Au", "Cu", "Cu", "Cu", "Cu"], "cartesian_positions_angstrom": [[-1.768, 6.012, -16.181], [-4.085, 2.702, -16.288], [-6.154, 4.321, -16.268], [-8.407, 5.813, -16.231], [-2.033, 1.034, -16.053], [-6.146, 9.058, -16.067], [-3.981, 7.445, -16.134], [0.514, 4.695, -15.833], [-3.951, 9.752, -14.833], [-6.202, 6.684, -14.786], [-1.832, 8.217, -14.506], [0.238, 1.992, -14.623], [-2.014, 3.379, -14.677], [-4.058, 5.131, -14.536], [0.501, 6.816, -14.15], [2.702, 5.181, -13.95], [-1.658, 5.513, -13.235], [-6.509, 4.677, -13.106], [0.555, 3.967, -12.706], [-4.034, 2.977, -12.771], [-4.499, 9.167, -12.444], [-1.581, 1.796, -12.449], [-6.724, 7.617, -12.233], [-2.134, 7.856, -11.781], [-4.362, 11.929, -11.704], [-4.348, 6.185, -11.864], [0.408, 6.593, -11.403], [-2.214, 2.953, -9.998], [0.01, 4.6, -9.84], [-6.521, 9.005, -9.816], [-4.289, 4.625, -9.713], [-2.162, 9.263, -9.537], [-4.42, 10.616, -9.464], [-2.18, 1.608, -7.654], [0.053, 6.085, -7.581], [-6.483, 7.605, -7.572], [-2.12, 7.592, -7.525], [-4.299, 6.116, -7.524], [4.261, 6.195, -7.453], [-2.16, 9.162, -5.399], [-4.319, 4.581, -5.399], [-6.478, 9.162, -5.399], [-4.319, 10.689, -5.399], [-2.16, 3.054, -5.399], [0.0, 4.581, -5.399], [-4.319, 6.108, -3.239], [-2.16, 7.635, -3.239], [-8.638, 6.108, -3.239], [-6.478, 7.635, -3.239], [0.0, 6.108, -3.239], [-2.16, 1.527, -3.239], [-2.16, 9.162, -1.08], [-4.319, 4.581, -1.08], [-6.478, 9.162, -1.08], [-4.319, 10.689, -1.08], [-2.16, 3.054, -1.08], [0.0, 4.581, -1.08], [-4.319, 6.108, 1.08], [-2.16, 7.635, 1.08], [-8.638, 6.108, 1.08], [-6.478, 7.635, 1.08], [0.0, 6.108, 1.08], [-2.16, 1.527, 1.08], [-2.16, 9.162, 3.239], [-4.319, 4.581, 3.239], [-6.478, 9.162, 3.239], [-4.319, 10.689, 3.239], [-2.16, 3.054, 3.239], [0.0, 4.581, 3.239], [-4.319, 6.108, 5.399], [-2.16, 7.635, 5.399], [-8.638, 6.108, 5.399], [-6.478, 7.635, 5.399], [0.0, 6.108, 5.399], [-2.16, 1.527, 5.399], [-4.33, 10.664, 7.527], [2.141, 3.071, 7.522], [-2.137, 3.072, 7.534], [-4.321, 4.544, 7.56], [0.004, 4.621, 7.593], [-2.174, 9.154, 7.566], [-4.319, 12.196, 9.648], [-6.459, 7.548, 9.61], [-4.323, 6.01, 9.731], [-2.106, 1.59, 9.732], [0.017, 6.217, 9.705], [-2.205, 7.628, 9.772], [-2.054, 3.158, 11.874], [0.23, 4.746, 11.921], [-4.348, 10.649, 11.804], [-6.553, 8.921, 11.806], [-4.093, 4.846, 12.164], [-2.62, 8.58, 12.212], [2.412, 5.843, 13.307], [-0.05, 2.041, 13.669], [-7.518, 5.572, 13.923], [-3.319, 6.54, 13.88], [-1.076, 9.802, 14.034], [-5.719, 7.941, 14.181], [1.464, 8.12, 14.325], [-0.868, 4.738, 14.264], [-1.062, 7.332, 15.331], [-3.215, 4.36, 15.779], [-3.299, 8.846, 15.321], [-5.484, 10.428, 15.407], [-5.458, 5.814, 15.792], [-7.607, 7.316, 16.113], [-1.037, 2.808, 16.116], [1.06, 5.823, 15.722], [-5.539, 3.403, 17.11], [-5.24, 8.342, 17.274], [-0.993, 5.243, 17.351], [-3.147, 6.759, 17.188], [-7.768, 4.786, 17.278], [-1.237, 0.29, 17.391], [-3.382, 1.894, 17.333], [1.187, 3.69, 17.413], [-3.157, 8.832, 19.13], [1.036, 5.865, 19.206], [-5.449, 5.821, 18.604], [-1.126, 2.753, 18.81], [-1.059, 7.378, 19.121], [-5.385, 10.395, 19.177], [-3.278, 4.296, 18.68], [-7.592, 7.333, 18.816], [-3.111, 2.145, 20.703], [-7.453, 5.153, 20.532], [-1.206, 4.879, 20.598], [-5.476, 7.981, 20.47], [-5.21, 3.737, 20.527], [-1.0, 0.556, 20.594], [-3.398, 6.344, 20.493], [1.0, 3.42, 20.55], [-1.151, 7.321, 21.923], [-5.433, 10.36, 22.061], [-3.143, 4.292, 22.523], [-7.548, 7.383, 22.262], [1.007, 5.773, 22.07], [-3.282, 8.85, 21.957], [-1.048, 2.805, 22.424], [-5.358, 5.832, 22.309]]}, "structure_relaxed_in_r2scan": {"lattice_angstrom": [[4.319, 6.108, 0.0], [-8.638, 6.108, 0.0], [-1.445, 0.763, 39.863]], "species": ["Au", "Au", "Au", "Au", "Au", "Au", "Au", "Au", "Cu", "Cu", "Au", "Au", "Cu", "Au", "Cu", "Au", "Au", "Au", "In", "Au", "Au", "Au", "Au", "Au", "In", "In", "Au", "In", "As", "In", "As", "In", "As", "As", "In", "As", "As", "In", "In", "In", "As", "In", "As", "In", "As", "In", "As", "In", "As", "In", "As", "In", "As", "In", "As", "In", "As", "In", "As", "In", "As", "In", "As", "In", "As", "In", "As", "In", "As", "In", "As", "In", "As", "In", "As", "As", "In", "In", "As", "As", "In", "In", "As", "In", "As", "In", "As", "In", "As", "As", "In", "As", "In", "In", "Au", "Au", "Au", "Au", "Au", "Au", "Au", "Au", "Au", "Cu", "Au", "Cu", "Au", "Cu", "Cu", "Au", "Au", "Au", "Au", "Au", "Au", "Au", "Au", "Au", "Au", "Au", "Au", "Cu", "Cu", "Cu", "Cu", "Au", "Au", "Au", "Au", "Au", "Au", "Au", "Au", "Au", "Au", "Au", "Au", "Cu", "Cu", "Cu", "Cu"], "cartesian_positions_angstrom": [[-1.775, 6.015, -16.198], [-4.084, 2.676, -16.28], [-6.154, 4.29, -16.258], [-8.406, 5.794, -16.25], [-2.038, 1.002, -16.049], [-6.156, 9.04, -16.026], [-3.994, 7.43, -16.07], [0.498, 4.678, -15.802], [-3.945, 9.746, -14.835], [-6.223, 6.653, -14.764], [-1.814, 8.201, -14.5], [0.216, 1.969, -14.66], [-2.02, 3.356, -14.68], [-4.062, 5.09, -14.549], [0.535, 6.802, -14.152], [2.703, 5.141, -13.966], [-1.664, 5.526, -13.28], [-6.493, 4.638, -13.088], [0.542, 3.949, -12.748], [-4.041, 2.952, -12.776], [-4.51, 9.124, -12.454], [-1.573, 1.793, -12.446], [-6.772, 7.614, -12.231], [-2.134, 7.837, -11.782], [-4.385, 11.877, -11.761], [-4.373, 6.191, -11.927], [0.411, 6.54, -11.452], [-2.191, 2.972, -10.03], [0.03, 4.614, -9.798], [-6.515, 9.017, -9.838], [-4.277, 4.649, -9.735], [-2.157, 9.288, -9.557], [-4.413, 10.635, -9.466], [-2.18, 1.639, -7.645], [0.066, 6.097, -7.584], [-6.475, 7.623, -7.565], [-2.114, 7.61, -7.518], [-4.294, 6.122, -7.544], [4.261, 6.211, -7.465], [-2.16, 9.162, -5.399], [-4.319, 4.581, -5.399], [-6.478, 9.162, -5.399], [-4.319, 10.689, -5.399], [-2.16, 3.054, -5.399], [0.0, 4.581, -5.399], [-4.319, 6.108, -3.239], [-2.16, 7.635, -3.239], [-8.638, 6.108, -3.239], [-6.478, 7.635, -3.239], [0.0, 6.108, -3.239], [-2.16, 1.527, -3.239], [-2.16, 9.162, -1.08], [-4.319, 4.581, -1.08], [-6.478, 9.162, -1.08], [-4.319, 10.689, -1.08], [-2.16, 3.054, -1.08], [0.0, 4.581, -1.08], [-4.319, 6.108, 1.08], [-2.16, 7.635, 1.08], [-8.638, 6.108, 1.08], [-6.478, 7.635, 1.08], [0.0, 6.108, 1.08], [-2.16, 1.527, 1.08], [-2.16, 9.162, 3.239], [-4.319, 4.581, 3.239], [-6.478, 9.162, 3.239], [-4.319, 10.689, 3.239], [-2.16, 3.054, 3.239], [0.0, 4.581, 3.239], [-4.319, 6.108, 5.399], [-2.16, 7.635, 5.399], [-8.638, 6.108, 5.399], [-6.478, 7.635, 5.399], [0.0, 6.108, 5.399], [-2.16, 1.527, 5.399], [-4.328, 10.669, 7.527], [2.145, 3.064, 7.54], [-2.133, 3.066, 7.55], [-4.319, 4.546, 7.555], [0.01, 4.619, 7.577], [-2.173, 9.144, 7.582], [-4.323, 12.179, 9.68], [-6.462, 7.543, 9.614], [-4.316, 6.005, 9.756], [-2.105, 1.59, 9.734], [0.019, 6.211, 9.707], [-2.197, 7.632, 9.772], [-2.064, 3.149, 11.914], [0.204, 4.711, 11.894], [-4.351, 10.624, 11.816], [-6.541, 8.919, 11.827], [-4.106, 4.838, 12.178], [-2.604, 8.573, 12.258], [2.367, 5.816, 13.339], [-0.046, 2.021, 13.709], [-7.553, 5.528, 13.997], [-3.317, 6.522, 13.899], [-1.053, 9.793, 14.071], [-5.754, 7.883, 14.185], [1.487, 8.119, 14.366], [-0.869, 4.75, 14.286], [-1.043, 7.33, 15.348], [-3.208, 4.371, 15.817], [-3.307, 8.827, 15.321], [-5.506, 10.406, 15.419], [-5.448, 5.789, 15.83], [-7.581, 7.311, 16.172], [-1.016, 2.816, 16.15], [1.071, 5.806, 15.773], [-5.538, 3.393, 17.131], [-5.213, 8.368, 17.288], [-0.999, 5.238, 17.364], [-3.135, 6.779, 17.206], [-7.774, 4.763, 17.267], [-1.22, 0.297, 17.422], [-3.369, 1.906, 17.33], [1.188, 3.683, 17.46], [-3.137, 8.846, 19.147], [1.042, 5.882, 19.208], [-5.472, 5.848, 18.571], [-1.146, 2.758, 18.803], [-1.063, 7.377, 19.095], [-5.377, 10.41, 19.158], [-3.294, 4.3, 18.668], [-7.606, 7.338, 18.83], [-3.106, 2.149, 20.717], [-7.44, 5.169, 20.522], [-1.221, 4.894, 20.548], [-5.482, 8.007, 20.439], [-5.188, 3.766, 20.503], [-0.992, 0.566, 20.574], [-3.421, 6.347, 20.451], [0.989, 3.438, 20.532], [-1.163, 7.341, 21.851], [-5.439, 10.366, 22.013], [-3.136, 4.319, 22.492], [-7.536, 7.411, 22.234], [0.978, 5.764, 22.038], [-3.286, 8.868, 21.91], [-1.04, 2.838, 22.361], [-5.361, 5.851, 22.276]]}}], "notes_on_the_results": {"notes": ["at electron barriers under 0.11 eV the Fermi level is inside r²SCAN's own conduction band, whose electrons may hold the barrier up", "in 1 of its 2 cells the two crystals have mixed, so the interface isn't abrupt: the barrier there is that of the mixed layer found, and not of the contact's own crystal and face, and the interface energy includes the heat of that reaction, as far as this thin cell and short search let it go", "the search could add or remove atoms at the chemical potentials given, as if from a reservoir, and the interface energy includes what that gained; had the two crystals been their only source, with pure elements left over, the same cells would give 0.63 J/m², or less if those elements reacted in turn"]}, "run_times": ["structure search with the learned potential PET-MAD, 2 runs (141 to 182 atoms): 639 to 816 s each on 16 vCPUs (AMD EPYC, Intel Xeon).", "r²SCAN relaxation in our DFT code (182 atoms): 459 s on 60 vCPUs (Intel Xeon).", "r²SCAN single point in our DFT code (182 atoms): 532 s on 60 vCPUs (AMD EPYC).", "r²SCAN relaxation in our DFT code (141 atoms): 339 s on 16 vCPUs (Intel Xeon).", "r²SCAN single point in our DFT code (141 atoms): 480 s on 60 vCPUs (Intel Xeon)."]}